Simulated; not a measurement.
{"material": "amorphous Ti₀.₇Ga₀.₃O₁.₈₅ on Si", "family": "amorphous insulators on silicon, germanium and other cubic channels", "design": {"channel": "Si", "host": "Ti", "guest": "Ga", "share": 0.3, "nitrogen": 0}, "what": "one periodic stack of amorphous Ti₀.₇Ga₀.₃O₁.₈₅ and Si(001), with two interfaces", "formula": "Ga12Ti28O90Si88", "method": "A stack is periodic, with two abrupt interfaces on Si(001), and has no native oxide, interlayer, hydrogen or fixed charge. The insulator has just enough extra anions to take the electrons of the faces' cut bonds. The insulator was melted and quenched between the faces by the learned potential PET-MAD, with every mass set to 25 u, under restraints that keep the channel whole, its back bonds free of anions, the anions apart and the film unpolarised. Then r²SCAN relaxed it for up to about eight steps at one k-point, with the channel's inner planes held, and lined up the two sides by the potentials at their atoms. The insulator's edges are medians over 6 cells of the glass alone, which PET-MAD quenched and r²SCAN relaxed. They are from PBE0 with 1/ε∞ of exact exchange, in one snapshot of PET-MAD's zero-point and 300 K vibrations. The channel's edges are HSE06's at r²SCAN's lattice, with the valence edge raised as spin–orbit coupling raises r²SCAN's. The code is our DFT code, but for the channel's lattice and spin–orbit shift and the glass's ε∞, which are VASP's.", "check_against_measurements": {"summary": "This method failed its check, against internal photoemission from one group on 12 channels and photoemission from seven groups on silicon. Between channels, a change in the insulator's conduction edge over the channel's valence edge was 0.68 eV off (root mean square), where 0.5 was allowed and predicting no change gives 0.70. A change of insulator was 0.69 eV off for electrons, against 0.64, and 0.87 for holes, against 0.92. Without silica, both were about twice as far off as predicting no change. Against internal photoemission, the conduction edges of insulators other than silica lay 0.5 eV too low on silicon, on average, and 0.5 eV too high on germanium. Barriers for holes were 0.7 eV too high on average, and Al₂O₃'s and HfO₂'s on silicon 0.9 to 2.3 eV too high. Nine of the alloy channels weren't compared, SiGe among them. The channel's gap, which the barrier for electrons subtracts, is unchecked, as are the density, the permittivity and the bonds.", "properties": {}}, "caveats": ["The potential feels no long-range field, and it sets where the ions near the interface end up, and so the interface's dipole. Melting eight pairs again in r²SCAN moved their mean barriers by up to 0.7 eV, and the standard errors leave that out.", "A stack has a gap if r²SCAN gives it over 0.3 eV at its one k-point. The others are averaged in, and the mean is unsound if they are the majority.", "By our own rule, a cell is partly crystallised if its cations' strongest Bragg peak is over half a perfect crystal's. Glassy ones have 0.15 to 0.4 of it, and some lie between.", "The hybrid's gaps of these glasses can miss those of real films by about 2 eV either way. Silica's is 9.9 eV against a measured 8.9 (Afanas'ev and Stesmans, 2000)."], "against_photoemission": "This very pair wasn't compared. In the check's TiO₂ on Si, the barrier for holes is 1.13 eV above one group's measured value. This design may miss by another amount.", "this_stack": {"electron_barrier_ev": 0.208, "hole_barrier_ev": 3.696, "r2scan_gap_at_one_k_point_ev": 0.456}, "mean_of_all_stacks": {"electron_barrier_ev": 0.224, "hole_barrier_ev": 3.679, "percent_with_a_gap": 50.0}, "partly_crystallised": false, "strongest_bragg_peak_of_the_cations": 0.223, "mean_atom_of_the_channel_faces": {"bonds_to_insulator_anions": 2.0, "bonds_to_insulator_cations": 0.0, "bonds_along_the_face": 0.0, "share_with_under_four_bonds": 0.0}, "largest_force_left_ev_angstrom": 0.105, "quench_ps": 14.4, "structure_from_learned_potential": {"lattice_angstrom": [[10.88, 0.0, 0.0], [0.0, 10.88, 0.0], [0.0, 0.0, 31.284]], "sites_fractional": [["Si", 0.0309, 0.0309, 0.4353], ["Si", 0.2364, 0.2397, 0.4329], ["Si", 0.9806, 0.4825, 0.4337], ["Si", 0.2658, 0.7736, 0.4365], ["Si", 0.4704, 0.9794, 0.4301], ["Si", 0.7751, 0.2759, 0.4349], ["Si", 0.5319, 0.5355, 0.4351], ["Si", 0.7323, 0.7486, 0.4366], ["Si", 0.1242, 0.3781, 0.3903], ["Si", 0.3721, 0.1286, 0.3888], ["Si", 0.1256, 0.8789, 0.3921], ["Si", 0.3764, 0.6301, 0.3933], ["Si", 0.6296, 0.3823, 0.3926], ["Si", 0.8784, 0.1284, 0.3928], ["Si", 0.6221, 0.877, 0.3901], ["Si", 0.8732, 0.6321, 0.3935], ["Si", 0.001, 0.2509, 0.3474], ["Si", 0.249, 0.0005, 0.3468], ["Si", 0.0003, 0.752, 0.3492], ["Si", 0.2529, 0.5031, 0.3489], ["Si", 0.5037, 0.2543, 0.3487], ["Si", 0.7519, 0.0026, 0.349], ["Si", 0.4994, 0.7503, 0.3472], ["Si", 0.7532, 0.5047, 0.348], ["Si", 0.125, 0.125, 0.3043], ["Si", 0.375, 0.375, 0.3043], ["Si", 0.125, 0.625, 0.3043], ["Si", 0.375, 0.875, 0.3043], ["Si", 0.625, 0.125, 0.3043], ["Si", 0.875, 0.375, 0.3043], ["Si", 0.625, 0.625, 0.3043], ["Si", 0.875, 0.875, 0.3043], ["Si", 0.0, 0.0, 0.2608], ["Si", 0.25, 0.25, 0.2608], ["Si", 0.0, 0.5, 0.2608], ["Si", 0.25, 0.75, 0.2608], ["Si", 0.5, 0.0, 0.2608], ["Si", 0.75, 0.25, 0.2608], ["Si", 0.5, 0.5, 0.2608], ["Si", 0.75, 0.75, 0.2608], ["Si", 0.125, 0.375, 0.2174], ["Si", 0.375, 0.125, 0.2174], ["Si", 0.125, 0.875, 0.2174], ["Si", 0.375, 0.625, 0.2174], ["Si", 0.625, 0.375, 0.2174], ["Si", 0.875, 0.125, 0.2174], ["Si", 0.625, 0.875, 0.2174], ["Si", 0.875, 0.625, 0.2174], ["Si", 0.0, 0.25, 0.1739], ["Si", 0.25, 0.0, 0.1739], ["Si", 0.0, 0.75, 0.1739], ["Si", 0.25, 0.5, 0.1739], ["Si", 0.5, 0.25, 0.1739], ["Si", 0.75, 0.0, 0.1739], ["Si", 0.5, 0.75, 0.1739], ["Si", 0.75, 0.5, 0.1739], ["Si", 0.125, 0.125, 0.1304], ["Si", 0.375, 0.375, 0.1304], ["Si", 0.125, 0.625, 0.1304], ["Si", 0.375, 0.875, 0.1304], ["Si", 0.625, 0.125, 0.1304], ["Si", 0.875, 0.375, 0.1304], ["Si", 0.625, 0.625, 0.1304], ["Si", 0.875, 0.875, 0.1304], ["Si", 0.9974, 0.0008, 0.0874], ["Si", 0.2525, 0.2465, 0.0868], ["Si", 0.9998, 0.4989, 0.0857], ["Si", 0.2479, 0.7498, 0.0854], ["Si", 0.4981, 0.0017, 0.0865], ["Si", 0.7476, 0.2515, 0.0848], ["Si", 0.4976, 0.5002, 0.0862], ["Si", 0.7537, 0.7454, 0.0891], ["Si", 0.1241, 0.3684, 0.0441], ["Si", 0.3733, 0.1212, 0.0405], ["Si", 0.1192, 0.8761, 0.0431], ["Si", 0.368, 0.6197, 0.0416], ["Si", 0.6204, 0.3764, 0.0404], ["Si", 0.8707, 0.1199, 0.0426], ["Si", 0.6266, 0.8691, 0.0488], ["Si", 0.8722, 0.6241, 0.0425], ["Si", 0.0138, 0.2283, 0.0009], ["Si", 0.218, 0.0209, 0.9985], ["Si", 0.9767, 0.7686, 0.9998], ["Si", 0.2655, 0.4666, 0.9987], ["Si", 0.4785, 0.2651, 0.9966], ["Si", 0.7653, 0.9654, 0.0028], ["Si", 0.5136, 0.7391, 0.0049], ["Si", 0.7174, 0.5335, 0.9993], ["O", 0.4918, 0.2491, 0.5289], ["O", 0.6277, 0.6736, 0.7875], ["O", 0.0451, 0.5768, 0.6795], ["O", 0.4818, 0.4944, 0.9126], ["Ga", 0.6432, 0.4604, 0.9034], ["O", 0.7477, 0.7921, 0.5661], ["O", 0.4681, 0.4764, 0.7625], ["O", 0.8853, 0.0497, 0.7162], ["O", 0.0253, 0.8148, 0.712], ["O", 0.4609, 0.5874, 0.8305], ["O", 0.4725, 0.9943, 0.8957], ["Ti", 0.792, 0.6766, 0.7727], ["Ti", 0.2381, 0.1182, 0.7572], ["O", 0.7508, 0.9634, 0.6335], ["Ti", 0.13, 0.6157, 0.5184], ["O", 0.0769, 0.7191, 0.8697], ["Ga", 0.5132, 0.1114, 0.7494], ["Ti", 0.0726, 0.028, 0.5364], ["O", 0.7923, 0.6918, 0.7135], ["Ga", 0.7392, 0.2305, 0.844], ["O", 0.7366, 0.4666, 0.766], ["Ti", 0.3547, 0.8573, 0.9222], ["O", 0.2082, 0.3822, 0.6121], ["O", 0.0011, 0.104, 0.6412], ["Ga", 0.3044, 0.4134, 0.7649], ["O", 0.1741, 0.9744, 0.779], ["O", 0.2639, 0.1257, 0.6301], ["O", 0.0446, 0.5381, 0.4755], ["O", 0.2562, 0.6819, 0.5667], ["O", 0.2837, 0.2563, 0.7834], ["O", 0.0458, 0.318, 0.66], ["O", 0.1078, 0.1641, 0.7245], ["O", 0.1369, 0.1336, 0.4476], ["O", 0.9963, 0.6526, 0.5515], ["O", 0.5868, 0.7428, 0.632], ["O", 0.6328, 0.0097, 0.7233], ["O", 0.8777, 0.3079, 0.8236], ["Ti", 0.5943, 0.4736, 0.8046], ["Ti", 0.6104, 0.7238, 0.849], ["O", 0.2693, 0.9036, 0.8623], ["O", 0.8112, 0.6338, 0.6371], ["Ti", 0.7813, 0.9921, 0.755], ["O", 0.4042, 0.8016, 0.7966], ["O", 0.367, 0.0766, 0.7144], ["Ga", 0.8842, 0.3927, 0.9234], ["O", 0.6148, 0.6384, 0.9876], ["O", 0.7556, 0.7911, 0.8723], ["O", 0.9474, 0.2848, 0.9599], ["O", 0.2051, 0.7253, 0.4805], ["Ti", 0.5972, 0.0796, 0.9208], ["Ti", 0.9138, 0.4127, 0.784], ["O", 0.721, 0.2178, 0.479], ["O", 0.2953, 0.7517, 0.7254], ["O", 0.8713, 0.8698, 0.9859], ["O", 0.754, 0.2229, 0.6724], ["O", 0.6791, 0.5557, 0.8558], ["Ti", 0.1092, 0.6051, 0.9179], ["Ti", 0.4368, 0.9324, 0.8334], ["Ga", 0.366, 0.7129, 0.6736], ["Ti", 0.9662, 0.1947, 0.6968], ["Ga", 0.8806, 0.7044, 0.5888], ["Ti", 0.6641, 0.6366, 0.6731], ["O", 0.3709, 0.8778, 0.4474], ["O", 0.9304, 0.967, 0.5616], ["O", 0.9688, 0.8083, 0.6284], ["Ga", 0.6749, 0.0758, 0.6681], ["O", 0.2296, 0.4767, 0.5317], ["O", 0.2637, 0.5752, 0.7808], ["O", 0.1975, 0.9393, 0.554], ["Ga", 0.3104, 0.8356, 0.5786], ["O", 0.4358, 0.4614, 0.5689], ["O", 0.8791, 0.3781, 0.4479], ["O", 0.7457, 0.324, 0.8969], ["O", 0.4786, 0.756, 0.8836], ["O", 0.2904, 0.5822, 0.6461], ["Ga", 0.9166, 0.9698, 0.6223], ["Ti", 0.1625, 0.4579, 0.6674], ["Ti", 0.393, 0.3826, 0.5151], ["O", 0.2576, 0.9601, 0.9534], ["O", 0.1969, 0.5057, 0.9555], ["Ti", 0.3816, 0.5961, 0.8839], ["O", 0.6324, 0.6405, 0.45], ["Ti", 0.1095, 0.8604, 0.8427], ["O", 0.9948, 0.9908, 0.484], ["O", 0.7887, 0.8283, 0.4755], ["O", 0.2467, 0.4046, 0.7099], ["O", 0.4298, 0.0607, 0.7964], ["Ti", 0.2976, 0.5212, 0.5868], ["O", 0.6031, 0.8958, 0.8281], ["O", 0.7575, 0.4937, 0.9503], ["O", 0.6845, 0.0037, 0.961], ["O", 0.5278, 0.0455, 0.4717], ["O", 0.7169, 0.0823, 0.8771], ["O", 0.0341, 0.7042, 0.9581], ["O", 0.3706, 0.3648, 0.9861], ["O", 0.9183, 0.5949, 0.7971], ["Ti", 0.6035, 0.1389, 0.5103], ["O", 0.2985, 0.2971, 0.4748], ["Ti", 0.3673, 0.0242, 0.657], ["O", 0.5852, 0.256, 0.7351], ["Ti", 0.1226, 0.5853, 0.8181], ["O", 0.2818, 0.7063, 0.9197], ["O", 0.4592, 0.8233, 0.9672], ["Ti", 0.7089, 0.3441, 0.7133], ["O", 0.5334, 0.2104, 0.9515], ["O", 0.0802, 0.4367, 0.7934], ["O", 0.7649, 0.0875, 0.7997], ["O", 0.6026, 0.3224, 0.8261], ["O", 0.1146, 0.7518, 0.7956], ["Ga", 0.7973, 0.9106, 0.5256], ["Ti", 0.1284, 0.2207, 0.6165], ["O", 0.3262, 0.8593, 0.6413], ["Ti", 0.948, 0.7081, 0.6786], ["O", 0.5254, 0.0347, 0.64], ["Ti", 0.7907, 0.934, 0.8464], ["O", 0.4724, 0.8722, 0.5686], ["O", 0.9914, 0.4995, 0.9007], ["O", 0.4779, 0.4775, 0.479], ["O", 0.6559, 0.4733, 0.6796], ["O", 0.6794, 0.0214, 0.5442], ["O", 0.5066, 0.6744, 0.7062], ["O", 0.8884, 0.3211, 0.7309], ["O", 0.0884, 0.1801, 0.5616], ["O", 0.9589, 0.9438, 0.85], ["Ga", 0.1592, 0.8297, 0.7462], ["O", 0.8159, 0.8466, 0.7853], ["Ti", 0.6134, 0.8718, 0.5975], ["Ti", 0.4181, 0.6623, 0.7668], ["O", 0.1184, 0.1282, 0.9862], ["O", 0.2246, 0.5397, 0.8642]]}, "structure_after_r2scan": {"lattice_angstrom": [[10.88, 0.0, 0.0], [0.0, 10.88, 0.0], [0.0, 0.0, 31.284]], "sites_fractional": [["Si", 0.0244, 0.0281, 0.4355], ["Si", 0.2333, 0.2292, 0.4384], ["Si", 0.9788, 0.4804, 0.4338], ["Si", 0.2683, 0.775, 0.4342], ["Si", 0.4727, 0.9766, 0.4303], ["Si", 0.7744, 0.2779, 0.4333], ["Si", 0.5325, 0.5325, 0.4339], ["Si", 0.7317, 0.7422, 0.4349], ["Si", 0.1251, 0.3712, 0.3938], ["Si", 0.3696, 0.1266, 0.3913], ["Si", 0.1244, 0.8802, 0.3922], ["Si", 0.376, 0.6276, 0.3931], ["Si", 0.6282, 0.3814, 0.3914], ["Si", 0.8784, 0.1297, 0.3923], ["Si", 0.6224, 0.8748, 0.39], ["Si", 0.8741, 0.6291, 0.3929], ["Si", 0.0027, 0.2511, 0.3474], ["Si", 0.2487, 0.0014, 0.3469], ["Si", 0.0, 0.7515, 0.3488], ["Si", 0.251, 0.4987, 0.3497], ["Si", 0.5004, 0.2522, 0.349], ["Si", 0.7515, 0.0013, 0.3487], ["Si", 0.4986, 0.7491, 0.347], ["Si", 0.7532, 0.5035, 0.3473], ["Si", 0.125, 0.125, 0.3043], ["Si", 0.375, 0.375, 0.3043], ["Si", 0.125, 0.625, 0.3043], ["Si", 0.375, 0.875, 0.3043], ["Si", 0.625, 0.125, 0.3043], ["Si", 0.875, 0.375, 0.3043], ["Si", 0.625, 0.625, 0.3043], ["Si", 0.875, 0.875, 0.3043], ["Si", 0.0, 0.0, 0.2608], ["Si", 0.25, 0.25, 0.2608], ["Si", 0.0, 0.5, 0.2608], ["Si", 0.25, 0.75, 0.2608], ["Si", 0.5, 0.0, 0.2608], ["Si", 0.75, 0.25, 0.2608], ["Si", 0.5, 0.5, 0.2608], ["Si", 0.75, 0.75, 0.2608], ["Si", 0.125, 0.375, 0.2174], ["Si", 0.375, 0.125, 0.2174], ["Si", 0.125, 0.875, 0.2174], ["Si", 0.375, 0.625, 0.2174], ["Si", 0.625, 0.375, 0.2174], ["Si", 0.875, 0.125, 0.2174], ["Si", 0.625, 0.875, 0.2174], ["Si", 0.875, 0.625, 0.2174], ["Si", 0.0, 0.25, 0.1739], ["Si", 0.25, 0.0, 0.1739], ["Si", 0.0, 0.75, 0.1739], ["Si", 0.25, 0.5, 0.1739], ["Si", 0.5, 0.25, 0.1739], ["Si", 0.75, 0.0, 0.1739], ["Si", 0.5, 0.75, 0.1739], ["Si", 0.75, 0.5, 0.1739], ["Si", 0.125, 0.125, 0.1304], ["Si", 0.375, 0.375, 0.1304], ["Si", 0.125, 0.625, 0.1304], ["Si", 0.375, 0.875, 0.1304], ["Si", 0.625, 0.125, 0.1304], ["Si", 0.875, 0.375, 0.1304], ["Si", 0.625, 0.625, 0.1304], ["Si", 0.875, 0.875, 0.1304], ["Si", 0.9985, 1.0, 0.0874], ["Si", 0.2531, 0.2464, 0.0866], ["Si", 0.0011, 0.4982, 0.0858], ["Si", 0.2491, 0.7492, 0.0857], ["Si", 0.4989, 0.0016, 0.0867], ["Si", 0.7489, 0.2509, 0.0851], ["Si", 0.4993, 0.4996, 0.0862], ["Si", 0.7546, 0.7453, 0.0889], ["Si", 0.1257, 0.3692, 0.0436], ["Si", 0.3753, 0.1211, 0.0401], ["Si", 0.1222, 0.876, 0.0431], ["Si", 0.3705, 0.6209, 0.0418], ["Si", 0.6238, 0.3765, 0.0402], ["Si", 0.8723, 0.1209, 0.0425], ["Si", 0.6285, 0.8712, 0.0486], ["Si", 0.8752, 0.624, 0.0422], ["Si", 0.0166, 0.2275, 0.0011], ["Si", 0.2201, 0.0212, 0.9988], ["Si", 0.9793, 0.7703, 0.0004], ["Si", 0.2706, 0.4675, 0.9996], ["Si", 0.4812, 0.2664, 0.9972], ["Si", 0.7685, 0.9661, 0.003], ["Si", 0.5172, 0.7395, 0.0056], ["Si", 0.7197, 0.5349, 0.9997], ["O", 0.5031, 0.2458, 0.5308], ["O", 0.632, 0.6883, 0.7842], ["O", 0.0571, 0.5987, 0.6769], ["O", 0.4912, 0.4991, 0.9109], ["Ga", 0.6537, 0.4704, 0.9018], ["O", 0.7821, 0.8074, 0.5612], ["O", 0.4805, 0.4961, 0.7586], ["O", 0.8978, 0.0725, 0.7154], ["O", 0.0336, 0.8303, 0.7134], ["O", 0.4693, 0.5985, 0.8288], ["O", 0.478, 0.9991, 0.895], ["Ti", 0.7938, 0.7067, 0.7684], ["Ti", 0.2384, 0.1434, 0.7499], ["O", 0.7602, 0.9888, 0.6283], ["Ti", 0.1367, 0.6157, 0.5149], ["O", 0.0854, 0.7203, 0.8681], ["Ga", 0.5191, 0.1297, 0.7457], ["Ti", 0.097, 0.0511, 0.5291], ["O", 0.7971, 0.7174, 0.709], ["Ga", 0.7449, 0.2413, 0.8423], ["O", 0.7356, 0.4723, 0.7629], ["Ti", 0.365, 0.8633, 0.9223], ["O", 0.2164, 0.4038, 0.6089], ["O", 0.0053, 0.1302, 0.6372], ["Ga", 0.3212, 0.4296, 0.7595], ["O", 0.1922, 0.9972, 0.7728], ["O", 0.2682, 0.1496, 0.6286], ["O", 0.04, 0.5363, 0.4769], ["O", 0.2946, 0.702, 0.5628], ["O", 0.3, 0.2734, 0.7783], ["O", 0.0524, 0.3425, 0.656], ["O", 0.1085, 0.1922, 0.7202], ["O", 0.1338, 0.1208, 0.4586], ["O", 0.0258, 0.6575, 0.5558], ["O", 0.6133, 0.7643, 0.6259], ["O", 0.6442, 0.032, 0.7195], ["O", 0.878, 0.3262, 0.8197], ["Ti", 0.6014, 0.4842, 0.8032], ["Ti", 0.6147, 0.7352, 0.8466], ["O", 0.2763, 0.911, 0.8603], ["O", 0.8281, 0.6459, 0.6345], ["Ti", 0.7902, 0.0177, 0.7524], ["O", 0.4155, 0.8145, 0.7946], ["O", 0.3736, 0.0946, 0.7113], ["Ga", 0.8906, 0.3965, 0.9247], ["O", 0.6177, 0.6396, 0.9873], ["O", 0.7656, 0.7987, 0.8681], ["O", 0.9489, 0.2831, 0.9599], ["O", 0.2029, 0.7282, 0.4779], ["Ti", 0.6039, 0.0847, 0.9206], ["Ti", 0.9147, 0.4334, 0.781], ["O", 0.7192, 0.2167, 0.4769], ["O", 0.3055, 0.7679, 0.7223], ["O", 0.8742, 0.8708, 0.9857], ["O", 0.7754, 0.2418, 0.6714], ["O", 0.6857, 0.5644, 0.8533], ["Ti", 0.1169, 0.61, 0.9192], ["Ti", 0.4429, 0.9485, 0.8314], ["Ga", 0.3763, 0.7354, 0.6697], ["Ti", 0.964, 0.2234, 0.6909], ["Ga", 0.9034, 0.7173, 0.5877], ["Ti", 0.6792, 0.6565, 0.6667], ["O", 0.3732, 0.8757, 0.4483], ["O", 0.9627, 0.9852, 0.5591], ["O", 0.977, 0.8307, 0.6284], ["Ga", 0.6856, 0.1016, 0.6643], ["O", 0.2438, 0.4883, 0.53], ["O", 0.2764, 0.5887, 0.7779], ["O", 0.2231, 0.9646, 0.5475], ["Ga", 0.337, 0.8595, 0.5728], ["O", 0.4488, 0.466, 0.568], ["O", 0.8759, 0.3791, 0.4492], ["O", 0.7544, 0.333, 0.8948], ["O", 0.4907, 0.7592, 0.8843], ["O", 0.3028, 0.6019, 0.6429], ["Ga", 0.9297, 0.9924, 0.6171], ["Ti", 0.173, 0.4798, 0.6632], ["Ti", 0.4028, 0.377, 0.5162], ["O", 0.2626, 0.9605, 0.9534], ["O", 0.2048, 0.5118, 0.956], ["Ti", 0.3924, 0.6029, 0.8829], ["O", 0.6316, 0.6363, 0.4502], ["Ti", 0.1163, 0.8655, 0.8442], ["O", 0.9746, 0.9863, 0.4835], ["O", 0.7913, 0.8192, 0.4733], ["O", 0.2563, 0.4228, 0.7057], ["O", 0.4535, 0.0762, 0.7956], ["Ti", 0.3154, 0.5415, 0.5832], ["O", 0.6086, 0.9054, 0.828], ["O", 0.7625, 0.497, 0.9502], ["O", 0.6898, 0.005, 0.9601], ["O", 0.5292, 0.0407, 0.4729], ["O", 0.7234, 0.0914, 0.8764], ["O", 0.0407, 0.7104, 0.958], ["O", 0.3745, 0.3663, 0.9853], ["O", 0.9097, 0.615, 0.7909], ["Ti", 0.611, 0.1343, 0.5096], ["O", 0.2972, 0.2857, 0.4805], ["Ti", 0.3794, 0.0508, 0.6531], ["O", 0.5884, 0.2741, 0.7292], ["Ti", 0.1434, 0.5979, 0.8171], ["O", 0.2893, 0.7116, 0.9177], ["O", 0.4651, 0.825, 0.9672], ["Ti", 0.7138, 0.3683, 0.711], ["O", 0.5394, 0.2122, 0.952], ["O", 0.0802, 0.4599, 0.7937], ["O", 0.7694, 0.1063, 0.7989], ["O", 0.6067, 0.3334, 0.8246], ["O", 0.1295, 0.7692, 0.7952], ["Ga", 0.8353, 0.9224, 0.5168], ["Ti", 0.1362, 0.244, 0.6128], ["O", 0.3471, 0.8831, 0.637], ["Ti", 0.9588, 0.7294, 0.6776], ["O", 0.5319, 0.0873, 0.6393], ["Ti", 0.7977, 0.9452, 0.8446], ["O", 0.4985, 0.9038, 0.5652], ["O", 0.9995, 0.5035, 0.9029], ["O", 0.4805, 0.4667, 0.4773], ["O", 0.6647, 0.4918, 0.6756], ["O", 0.7084, 0.0222, 0.5397], ["O", 0.5181, 0.6967, 0.7015], ["O", 0.897, 0.351, 0.727], ["O", 0.1043, 0.1967, 0.5578], ["O", 0.9659, 0.9523, 0.8491], ["Ga", 0.1727, 0.8474, 0.7453], ["O", 0.8214, 0.8712, 0.783], ["Ti", 0.6478, 0.8899, 0.5885], ["Ti", 0.432, 0.6802, 0.7622], ["O", 0.1203, 0.1272, 0.9856], ["O", 0.2376, 0.5436, 0.8624]]}, "definitions": "The barrier for holes is the channel's valence edge less the insulator's, and that for electrons is the insulator's conduction edge less the channel's. By our own rule, the glass's valence edge passes over one filled level for every 20 anions, which in oxides usually puts it 0.2 to 0.7 eV under the highest, and with nitrogen can put it further. Its conduction edge passes over up to as many empty levels that are spread over fewer than ten atoms.", "run_times": ["r²SCAN and HSE06 on the channel's crystal in our DFT code (8 atoms): 26 s on 16 vCPUs (Intel Xeon).", "melt, quench and vibrations of the glass with PET-MAD, 6 runs (114 atoms): 1,503 to 3,183 s each on 4 vCPUs (AMD EPYC, Intel Xeon).", "r²SCAN relaxation of the glass in our DFT code, 6 runs (114 atoms): 190 to 636 s each on 16 vCPUs (AMD EPYC).", "levels of the glass in our DFT code, once with HSE06 and twice with dielectric-dependent PBE0, 6 runs (114 atoms): 344 to 808 s each on 16 vCPUs (AMD EPYC).", "melt and quench of the insulator on the channel with PET-MAD, 10 runs (218 atoms): 1,131 to 3,279 s each on 16 vCPUs (AMD EPYC).", "r²SCAN relaxation of the stack in our DFT code, 10 runs (218 atoms): 140 to 341 s each on 16 vCPUs (AMD EPYC, Intel Xeon)."]}